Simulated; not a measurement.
{"material": "amorphous Al₂O₃", "defect": "interstitial Ni", "method": "These results are calculated by density functional theory, in the hybrid HSE06 unless a key names another functional. The film is modelled by 6 periodic cells, with no surface, which were chosen from 8 for a low energy and a wide gap. First the learned potential PET-MAD-S 1.6 quenched them from the melt at about 60 K/ps, with springs to keep hot anions from pairing. r²SCAN then aged each by keeping whichever of over 100 local disturbances lowered it, and r²SCAN+rVV10 relaxed it to zero stress. Plain r²SCAN then relaxed its atoms once more. Each site is a random hollow of a cell. The film only relaxes about the defect, and isn't melted or annealed with it, so an impurity that was there during growth may be bonded otherwise. The search can move the defect by a bond or more, and to another place at each charge. Our plane-wave PAW DFT code relaxed each charge at fixed volume and spin, first in r²SCAN (500 eV) from distorted starts and from the neighbouring charges' structures, and then in HSE06 (450 eV) from the best of those, at the k-point (¼, ¼, ¼), with Γ too for the band edges. Spin–orbit coupling and zero-point motion are left out. Charged cells have Kumagai and Oba's correction, and vertical levels that of Gake et al., both in our own code, with the film's dielectric constants from perturbation theory in r²SCAN, at Γ in one to three of its cells.", "known_error": "In our tests, mostly on vacancies, H and main-group guests in oxides and nitrides, a site's thermodynamic level in HSE06 moved by 0.05 eV in VASP at the same structures (root mean square), by 0.2 in a cell four times as large, and by 0.2 with 60% more starts, which moved a mean of six sites by 0.1. Most hardly moved, and a few by 1 eV or more. Those starts moved HSE06's vertical levels by 0.4 eV, and formation energies in both HSE06 and r²SCAN by 0.2, apart from two sites in Si₃N₄. Where we compared them, HSE06's gaps of such cells lay from about 1.5 eV under measured ones (SiO₂ and AlN) to about 1 over (Nb₂O₅), so whether a level near an edge is in a real film's gap isn't settled.", "check_against_measurements": "In HSE06, eleven vertical levels in amorphous oxides were 0.9 eV from measured absorption, photoemission and detrapping energies (root mean square), which misses our bar of 0.6, though an absorption also has the attraction that these leave out. The error in a change was 1.2 eV, against 2.1 for predicting none. HSE06's thermodynamic levels in two silicate glasses failed against redox potentials in melts: under 80% of pairs were in order, and changes were worse than predicting none. A melt compensates each charge and these cells don't, and the errors follow the defect's charge, by about 1 eV for each unit.", "definitions": "A level is the Fermi level at which two relaxed charges are equal in energy, whatever barrier lies between them. A vertical level keeps the atoms of its first charge, and has no attraction between electron and hole. Each method's edges are its own highest filled and lowest empty levels of the same cell with nothing added. They can be tail states, and they and the film's own traps can lie on the miscoordinated atoms that a fast quench leaves. U is the level at which a charge gains an electron less that at which it loses one. It is given only at sites where every carrier is on or beside the defect, and the spin on the Ni changes in both steps with no bond between anions made or broken, so its mean needn't be the difference of the mean levels. A carrier counts as spread if under about half of it lies in a sphere of 15 atoms' volume. So small a cell can't hold a shallow, hydrogen-like state. A state with no unpaired electron is spin-restricted. Each method has its own state of each charge, which is the lowest that it found, except that one with a spread carrier has to be 0.7 eV lower to count, and one with a carrier trapped elsewhere 0.5 eV. Charges that weren't tried can be lower, as the film itself can trap further carriers. A bond is any contact within 0.45 Å of the covalent radii's sum that no third atom bridges at over 80°. Formation energies have the Fermi level at the method's own valence edge, and exchange atoms with fcc Ni. They leave out what the glass itself gained, where undoing the defect shows a gain. If the Ni held all the change, its formal valence would be the charge. An atom's spin or share is that in its Voronoi cell.", "charges_tried": ["+3", "+2", "+1", "0"], "charges_left_out_as_too_large_for_the_cell": ["+4"], "site": "5 of 6", "place_angstrom": [3.31, 0.27, 9.84], "the_host_cells_atoms_by_number_of_bonds_in_r2scan": {"Al": {"4": 24, "5": 18, "6": 2}, "O": {"2": 4, "3": 58, "4": 4}}, "structure_before_relaxing_made_from_the_r2scan_host": {"lattice_angstrom": [[10.76, 0.053, -0.124], [0.053, 10.451, 0.085], [-0.123, 0.085, 10.452]], "positions_angstrom": {"Al1": [5.57, 2.21, 2.63], "Al2": [6.56, 7.58, 10.44], "Al3": [8.26, 2.24, 7.97], "Al4": [1.29, 0.27, 4.81], "Al5": [3.82, 8.8, 1.04], "Al6": [1.55, 2.89, 6.32], "Al7": [9.18, 9.46, 0.87], "Al8": [4.74, 8.93, 8.48], "Al9": [1.46, 7.59, 5.53], "Al10": [5.71, 5.03, 8.74], "Al11": [4.79, 2.95, 6.31], "Al12": [0.52, 2.79, 3.82], "Al13": [7.01, 4.79, 1.19], "Al14": [9.42, 7.19, 7.05], "Al15": [5.37, 8.27, 4.06], "Al16": [2.75, 3.85, 2.06], "Al17": [10.48, 10.25, 8.64], "Al18": [10.44, 5.08, 5.86], "Al19": [2.83, 6.94, 2.74], "Al20": [4.54, 10.47, 5.92], "Al21": [7.46, 10.22, 8.78], "Al22": [10.41, 4.63, 1.31], "Al23": [8.62, 9.51, 6.16], "Al24": [3.4, 6.16, 10.21], "Al25": [3.14, 4.82, 4.74], "Al26": [3.12, 3.59, 9.37], "Al27": [5.78, 2.25, 10.0], "Al28": [2.93, 1.21, 8.31], "Al29": [8.92, 5.18, 9.27], "Al30": [6.13, 7.31, 6.44], "Al31": [8.54, 0.95, 3.16], "Al32": [6.01, 5.14, 3.85], "Al33": [3.06, 6.56, 7.48], "Al34": [6.32, 10.14, 1.97], "Al35": [1.05, 0.19, 1.58], "Al36": [1.97, 8.87, 8.66], "Al37": [7.49, 4.44, 6.65], "Al38": [0.41, 7.01, 9.93], "Al39": [7.26, 1.35, 5.45], "Al40": [3.32, 0.72, 3.01], "Al41": [8.61, 3.69, 3.66], "Al42": [7.81, 7.52, 2.64], "Al43": [0.09, 2.44, 9.64], "Al44": [0.0, 8.19, 3.4], "O45": [5.49, 1.46, 5.67], "O46": [1.37, 1.04, 3.14], "O47": [6.76, 8.82, 3.2], "O48": [6.01, 1.39, 1.1], "O49": [0.59, 1.65, 5.54], "O50": [2.71, 6.13, 5.79], "O51": [1.42, 7.17, 3.69], "O52": [3.29, 5.27, 3.04], "O53": [8.05, 2.66, 6.27], "O54": [7.42, 4.56, 4.71], "O55": [8.45, 0.11, 4.7], "O56": [7.04, 1.45, 9.08], "O57": [8.14, 3.91, 8.41], "O58": [0.55, 8.76, 9.71], "O59": [2.18, 8.19, 7.05], "O60": [5.66, 6.67, 4.78], "O61": [8.12, 8.06, 0.96], "O62": [2.06, 6.72, 9.09], "O63": [5.58, 8.93, 0.88], "O64": [3.78, 5.03, 8.49], "O65": [10.69, 9.37, 1.88], "O66": [9.83, 6.63, 8.74], "O67": [9.94, 9.14, 7.24], "O68": [5.09, 0.41, 3.1], "O69": [5.96, 3.98, 10.24], "O70": [1.73, 2.61, 9.02], "O71": [7.2, 2.04, 3.66], "O72": [0.63, 9.15, 4.82], "O73": [3.06, 0.19, 4.79], "O74": [4.6, 7.49, 7.51], "O75": [3.69, 2.42, 2.53], "O76": [8.96, 9.92, 9.63], "O77": [0.31, 1.04, 0.32], "O78": [3.44, 9.02, 9.66], "O79": [9.87, 1.58, 8.32], "O80": [6.56, 5.89, 7.41], "O81": [1.49, 0.12, 8.21], "O82": [6.68, 6.2, 2.35], "O83": [2.82, 10.17, 1.64], "O84": [3.09, 4.43, 0.42], "O85": [3.17, 2.38, 6.88], "O86": [5.46, 9.03, 5.64], "O87": [3.96, 8.22, 3.06], "O88": [7.87, 7.94, 6.38], "O89": [8.11, 0.08, 1.75], "O90": [8.69, 4.37, 1.95], "O91": [10.12, 4.03, 10.1], "O92": [0.2, 6.18, 1.0], "O93": [7.58, 5.92, 10.23], "O94": [5.14, 6.53, 10.01], "O95": [4.21, 10.43, 7.67], "O96": [2.98, 7.2, 1.03], "O97": [8.94, 5.47, 6.64], "O98": [10.19, 4.22, 4.36], "O99": [4.72, 4.14, 5.0], "O100": [0.75, 4.2, 7.04], "O101": [7.59, 0.22, 7.0], "O102": [0.03, 6.78, 6.06], "O103": [9.26, 7.51, 3.5], "O104": [5.93, 3.94, 2.46], "O105": [5.82, 3.59, 7.51], "O106": [4.11, 2.1, 9.4], "O107": [0.99, 3.67, 2.22], "O108": [6.44, 8.82, 8.99], "O109": [2.01, 3.51, 4.68], "O110": [9.7, 2.19, 3.15], "Ni111": [3.31, 0.27, 9.84]}}, "gap_in_hse06_ev": 5.31, "gap_in_r2scan_ev": 4.22, "levels": [{"charges": "+3/+2", "above_valence_edge_in_hse06_ev": -0.38, "below_conduction_edge_in_hse06_ev": 5.69, "above_valence_edge_in_r2scan_ev": -0.68, "notes_on_hse06": ["Here it lies below the valence edge, so charge +3 is at best metastable."]}, {"charges": "+2/+1", "above_valence_edge_in_hse06_ev": 2.35, "below_conduction_edge_in_hse06_ev": 2.96, "above_valence_edge_in_r2scan_ev": 1.45}, {"charges": "+1/0", "above_valence_edge_in_hse06_ev": 4.02, "below_conduction_edge_in_hse06_ev": 1.29, "above_valence_edge_in_r2scan_ev": 2.75}], "vertical_levels": [{"from_charge": "+3", "to_charge": "+2", "above_valence_edge_in_hse06_ev": 0.87, "below_conduction_edge_in_hse06_ev": 4.44}, {"from_charge": "+2", "to_charge": "+1", "above_valence_edge_in_hse06_ev": 3.91, "below_conduction_edge_in_hse06_ev": 1.4}, {"from_charge": "+1", "to_charge": "+2", "above_valence_edge_in_hse06_ev": 0.95, "below_conduction_edge_in_hse06_ev": 4.36}, {"from_charge": "0", "to_charge": "+1", "above_valence_edge_in_hse06_ev": 2.27, "below_conduction_edge_in_hse06_ev": 3.04}], "u_by_charge_in_hse06_ev": {"+2": 2.73, "+1": 1.67}, "states_in_hse06": [{"charge": "+3", "unpaired_electrons": 1, "carriers": "on or beside the defect", "formation_energy_in_r2scan_ev": -0.44, "correction_included_in_hse06_ev": 2.24, "bonds_of_the_added_Ni": "O at 1.84, O at 1.85, O at 1.86, O at 1.89 Å", "atoms_with_most_spin": [{"atom": "Ni111", "spin": 1.04}], "other_minima": [{"uncorrected_energy_over_this_in_hse06_ev": -0.25, "unpaired_electrons": 3, "carriers": "some trapped elsewhere in the film"}, {"uncorrected_energy_over_this_in_hse06_ev": 0.27, "unpaired_electrons": 1}], "unpaired_electrons_tried_in_either_method": [1, 3], "starts": {"HSE06": 3, "r²SCAN": 38}, "largest_force_ev_per_angstrom": 0.022, "relaxed_positions_of_atoms_that_moved_over_0.15_angstrom": {"Al1": [5.42, 2.25, 2.44], "Al3": [8.2, 2.27, 8.13], "Al4": [1.43, 0.15, 4.84], "Al10": [6.15, 4.99, 9.05], "Al11": [4.81, 2.98, 6.55], "Al13": [7.07, 4.74, 1.32], "Al16": [2.77, 3.96, 1.95], "Al18": [10.49, 4.92, 6.01], "Al20": [4.76, 10.51, 5.79], "Al24": [3.38, 6.14, 10.06], "Al26": [3.38, 3.62, 9.1], "Al28": [3.12, 0.94, 8.14], "Al29": [8.94, 5.24, 9.11], "Al35": [0.39, 0.63, 1.99], "Al37": [7.62, 4.55, 6.61], "Al38": [0.39, 7.14, 10.02], "Al41": [8.51, 3.83, 3.74], "Al43": [0.1, 2.63, 9.56], "O45": [5.6, 1.59, 5.77], "O46": [1.6, 0.95, 3.2], "O53": [7.9, 2.77, 6.47], "O54": [7.5, 4.8, 4.82], "O57": [7.82, 3.93, 8.6], "O62": [1.98, 6.94, 9.12], "O64": [3.4, 5.18, 8.35], "O65": [10.57, 9.48, 1.87], "O66": [9.81, 6.78, 8.84], "O68": [5.19, 0.58, 3.18], "O69": [6.01, 3.9, 10.55], "O70": [1.85, 2.67, 9.35], "O71": [7.68, 2.23, 3.86], "O75": [3.61, 2.43, 2.3], "O77": [0.67, 1.31, 0.43], "O80": [6.41, 5.62, 7.32], "O83": [3.07, 10.39, 1.39], "O84": [3.25, 4.4, 0.31], "O85": [3.15, 2.35, 7.03], "O86": [5.63, 9.04, 5.58], "O87": [3.89, 8.37, 3.05], "O88": [7.89, 7.78, 6.44], "O95": [4.41, 10.38, 7.53], "O97": [9.11, 5.35, 7.05], "O98": [10.11, 3.97, 4.51], "O99": [4.74, 4.17, 5.24], "O100": [0.64, 3.87, 7.23], "O104": [6.05, 3.85, 2.7], "O105": [5.16, 3.38, 8.3], "O106": [3.93, 1.7, 9.61], "O110": [10.08, 1.72, 2.81], "Ni111": [2.37, 1.4, 10.58]}}, {"charge": "+2", "unpaired_electrons": 2, "carriers": "on or beside the defect", "lowest_of_the_charges_tried_at_fermi_levels": "below 2.35 eV", "formation_energy_in_r2scan_ev": -1.12, "correction_included_in_hse06_ev": 1.03, "bonds_of_the_added_Ni": "O at 1.96, O at 1.98, O at 1.99, O at 2.15, O at 2.26 Å", "atoms_with_most_spin": [{"atom": "Ni111", "spin": 1.74}], "other_minima": [{"uncorrected_energy_over_this_in_hse06_ev": 0.08, "unpaired_electrons": 2}], "unpaired_electrons_tried_in_either_method": [0, 2], "starts": {"HSE06": 2, "r²SCAN": 21}, "largest_force_ev_per_angstrom": 0.012, "relaxed_positions_of_atoms_that_moved_over_0.15_angstrom": {"Al1": [5.4, 2.25, 2.37], "Al3": [8.24, 2.28, 8.12], "Al4": [1.42, 0.18, 4.86], "Al10": [6.15, 4.99, 9.03], "Al11": [4.83, 2.99, 6.54], "Al16": [2.74, 3.95, 1.93], "Al20": [4.71, 10.53, 5.88], "Al24": [3.38, 6.14, 10.06], "Al26": [3.36, 3.61, 9.09], "Al28": [2.98, 1.08, 8.23], "Al29": [8.97, 5.24, 9.1], "Al35": [0.41, 0.64, 1.97], "Al37": [7.63, 4.55, 6.6], "Al41": [8.51, 3.81, 3.71], "Al43": [0.17, 2.58, 9.58], "O45": [5.6, 1.58, 5.78], "O46": [1.6, 0.98, 3.21], "O53": [7.91, 2.77, 6.46], "O54": [7.52, 4.78, 4.8], "O57": [7.85, 3.95, 8.57], "O62": [1.98, 6.93, 9.12], "O64": [3.43, 5.19, 8.35], "O65": [10.57, 9.49, 1.88], "O66": [9.82, 6.77, 8.81], "O68": [5.19, 0.61, 3.17], "O69": [6.02, 3.9, 10.53], "O70": [1.86, 2.62, 9.12], "O71": [7.68, 2.22, 3.85], "O75": [3.58, 2.39, 2.18], "O77": [0.64, 1.33, 0.44], "O80": [6.45, 5.66, 7.33], "O83": [3.09, 10.27, 1.53], "O84": [3.19, 4.4, 0.28], "O88": [7.89, 7.8, 6.45], "O97": [9.12, 5.37, 7.0], "O98": [10.12, 3.99, 4.45], "O99": [4.76, 4.18, 5.21], "O100": [0.71, 4.02, 7.1], "O104": [6.03, 3.85, 2.68], "O105": [5.22, 3.43, 8.24], "O106": [4.0, 1.81, 9.58], "O110": [10.08, 1.71, 2.82], "Ni111": [2.5, 1.5, 10.84]}}, {"charge": "+1", "unpaired_electrons": 1, "carriers": "on or beside the defect", "lowest_of_the_charges_tried_at_fermi_levels": "above 2.35 eV and below 4.02 eV", "formation_energy_in_r2scan_ev": 0.33, "correction_included_in_hse06_ev": 0.29, "bonds_of_the_added_Ni": "O at 1.98, O at 2.04, O at 2.06, O at 2.16 Å", "atoms_with_most_spin": [{"atom": "Ni111", "spin": 0.94}], "other_minima": [{"uncorrected_energy_over_this_in_hse06_ev": 0.07, "unpaired_electrons": 1}], "unpaired_electrons_tried_in_either_method": [1, 3], "starts": {"HSE06": 2, "r²SCAN": 20}, "largest_force_ev_per_angstrom": 0.028, "relaxed_positions_of_atoms_that_moved_over_0.15_angstrom": {"Al1": [5.48, 2.26, 2.45], "Al4": [1.44, 0.21, 4.86], "Al10": [6.12, 4.98, 8.98], "Al11": [4.83, 2.98, 6.53], "Al20": [4.68, 10.53, 5.91], "Al27": [5.72, 2.31, 9.87], "Al29": [8.98, 5.24, 9.11], "Al35": [0.44, 0.65, 1.96], "Al37": [7.62, 4.54, 6.61], "Al41": [8.47, 3.81, 3.68], "O45": [5.59, 1.56, 5.75], "O46": [1.6, 1.03, 3.22], "O53": [7.92, 2.76, 6.41], "O54": [7.5, 4.77, 4.8], "O57": [7.92, 3.95, 8.53], "O62": [2.02, 6.88, 9.12], "O64": [3.52, 5.12, 8.43], "O65": [10.59, 9.49, 1.9], "O68": [5.24, 0.58, 3.17], "O69": [6.0, 3.95, 10.49], "O71": [7.64, 2.2, 3.8], "O77": [0.45, 1.21, 0.36], "O80": [6.48, 5.7, 7.33], "O83": [3.1, 10.29, 1.57], "O97": [9.1, 5.4, 6.93], "O98": [10.09, 3.98, 4.42], "O99": [4.78, 4.18, 5.21], "O104": [6.11, 3.89, 2.66], "O105": [5.47, 3.4, 8.1], "O106": [3.97, 1.99, 9.55], "O110": [10.08, 1.7, 2.82], "Ni111": [2.35, 1.31, 10.63]}}, {"charge": "0", "unpaired_electrons": 0, "carriers": "on or beside the defect", "lowest_of_the_charges_tried_at_fermi_levels": "above 4.02 eV", "formation_energy_in_r2scan_ev": 3.08, "bonds_of_the_added_Ni": "O at 1.84, O at 1.87 Å", "unpaired_electrons_tried_in_either_method": [0, 2], "starts": {"HSE06": 2, "r²SCAN": 23}, "largest_force_ev_per_angstrom": 0.042, "relaxed_positions_of_atoms_that_moved_over_0.15_angstrom": {"Al11": [4.77, 2.89, 6.5], "Al27": [5.78, 2.36, 9.85], "Al28": [2.81, 1.14, 8.42], "Al37": [7.62, 4.48, 6.55], "O53": [7.89, 2.67, 6.29], "O77": [0.11, 1.03, 0.38], "O78": [3.42, 8.84, 9.66], "O80": [6.44, 5.67, 7.28], "O99": [4.77, 4.12, 5.22], "O105": [5.6, 3.31, 7.96], "O106": [4.0, 2.15, 9.55], "Ni111": [3.28, 1.01, 10.8]}}]}